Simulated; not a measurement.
{"formula": "Ba2CoTiO6", "space_group": "C2/m", "property": "phonon spectrum", "method": {"name": "harmonic phonons by finite displacements in r²SCAN+U", "program": "The DFT code for the forces and phonopy 4.13 for the interpolation, with our own scripts for the force constants and sums", "known_error": "In our tests of r²SCAN on magnetic insulators, mostly with a U, the highest optical frequency at Γ, without any longitudinal shift, was typically 1% from the measured one and at worst 35% (17 crystals), and the entropy, which lacks the spins' part, up to 22% too low (4)."}, "notes": ["The force constants are from frozen waves at 8 distinct wavevectors, on a superlattice that is at least 11 Å across.", "Its magnetic state has less symmetry than its space group, as has any distortion that comes with it, which can split modes, and where it makes two kinds of one named point, the softer is listed.", "The LO–TO splitting is from Born charges and ε∞ found by perturbation theory with PBEsol+U, on the crystal as relaxed in PBEsol+U, with a U of 3.32 eV on Co, so the longitudinal modes and the highest frequency are less sure than the rest.", "The sums over the modes are given whether or not the crystal survives to each temperature, and leave out anharmonicity, thermal expansion and the spins' part.", "An instability between the calculated wavevectors could be missed, as could a weak one to a uniform strain.", "The Debye temperature is that of a Debye spectrum with the same mean frequency, and can lie far from the usual one, which rests on the sound waves.", "Wavevectors q are in the reciprocal axes of the conventional cell.", "The remaining notes are on the crystal's structure and ground state.", "In our tests on oxides, the gap in r²SCAN with a U missed measured ones by 0.5 eV on average, and was about as often too wide as too narrow.", "r²SCAN+U can choose the wrong magnetic order, or give one to a crystal that really has none.", "With a U, an order of the d orbitals can distort a crystal far more than it really does."], "caution": "Some of these results are doubtful; see the notes after them.", "values": {"has_imaginary_modes": false, "highest_frequency_cm-1": 786, "optical_frequencies_at_gamma_cm-1": [70, 76, 82, 87, 87, 93, 94, 103, 112, 120, 123, 135, 137, 140, 143, 148, 154, 174, 194, 206, 211, 214, 230, 236, 238, 244, 252, 278, 282, 304, 310, 310, 327, 362, 366, 385, 400, 400, 404, 405, 416, 421, 430, 459, 476, 480, 489, 531, 541, 551, 554, 577, 607, 617, 620, 726, 784], "frequencies_at_zone_boundary_cm-1": {"q = (0, 0, 1/2)": [30, 46, 48, 53, 75, 88, 89, 95, 99, 101, 108, 118, 134, 136, 142, 142, 145, 148, 157, 165, 165, 167, 170, 209, 218, 225, 230, 239, 243, 255, 262, 309, 316, 325, 349, 355, 362, 365, 393, 396, 409, 416, 419, 423, 428, 428, 459, 479, 494, 527, 538, 539, 556, 560, 583, 603, 617, 650, 760, 784], "q = (1/2, 1/2, 0)": [59, 71, 82, 82, 88, 88, 90, 94, 100, 102, 105, 109, 123, 134, 145, 151, 156, 177, 181, 192, 196, 216, 219, 231, 232, 247, 248, 257, 262, 265, 288, 289, 295, 305, 328, 349, 351, 365, 379, 398, 399, 406, 421, 426, 434, 443, 462, 463, 482, 510, 519, 540, 553, 567, 604, 606, 614, 702, 728, 768], "q = (1, 0, 0)": [73, 78, 79, 85, 85, 88, 90, 95, 97, 109, 109, 119, 129, 140, 142, 149, 154, 167, 174, 198, 203, 213, 218, 221, 225, 239, 241, 250, 276, 291, 293, 299, 301, 323, 325, 330, 335, 346, 394, 400, 403, 409, 415, 418, 447, 448, 461, 462, 484, 513, 524, 545, 574, 582, 606, 607, 608, 674, 720, 768], "q = (1, 0, 1/2)": [75, 75, 79, 85, 85, 86, 88, 93, 99, 102, 108, 120, 131, 132, 144, 153, 157, 164, 183, 192, 210, 213, 216, 220, 239, 249, 249, 258, 271, 277, 282, 290, 298, 306, 328, 338, 339, 370, 373, 397, 406, 408, 416, 418, 446, 448, 456, 458, 483, 516, 522, 548, 571, 588, 602, 606, 609, 670, 728, 770], "q = (1/2, 1/2, 1/2)": [75, 76, 80, 84, 88, 92, 92, 94, 98, 107, 108, 116, 129, 147, 148, 152, 158, 168, 169, 195, 196, 197, 213, 222, 225, 230, 240, 263, 273, 277, 282, 299, 304, 307, 319, 333, 348, 351, 396, 397, 401, 410, 417, 426, 436, 444, 460, 462, 492, 506, 532, 532, 546, 566, 589, 607, 636, 708, 718, 763]}, "dispersion_cm-1": {"(ζ, 0, 0)": {"ζ = 0": [0, 0, 0, 70, 76, 83, 87, 88, 94, 94, 103, 113, 120, 123, 135, 137, 140, 148, 153, 163, 174, 194, 208, 211, 229, 231, 236, 238, 244, 252, 282, 304, 310, 310, 325, 362, 365, 366, 385, 400, 401, 405, 406, 417, 421, 430, 459, 480, 488, 489, 531, 550, 554, 577, 607, 613, 617, 633, 726, 784], "ζ = 1/2*": [56, 60, 76, 78, 83, 89, 93, 97, 101, 104, 110, 113, 123, 129, 143, 147, 159, 160, 169, 174, 180, 198, 202, 222, 235, 240, 242, 251, 259, 265, 269, 290, 305, 326, 334, 343, 354, 362, 388, 400, 403, 409, 413, 418, 437, 441, 454, 465, 491, 505, 529, 537, 576, 581, 602, 609, 617, 655, 718, 783], "ζ = 1": [73, 78, 79, 85, 85, 88, 90, 95, 97, 109, 109, 119, 129, 140, 142, 149, 154, 167, 174, 198, 203, 213, 218, 221, 225, 239, 241, 250, 276, 291, 293, 299, 301, 323, 325, 330, 335, 346, 394, 400, 403, 409, 415, 418, 447, 448, 461, 462, 484, 513, 524, 545, 574, 582, 606, 607, 608, 674, 720, 768]}, "(0, ζ, 0)": {"ζ = 0": [0, 0, 0, 70, 76, 84, 87, 87, 93, 94, 103, 112, 120, 123, 135, 140, 143, 146, 154, 174, 174, 194, 206, 212, 214, 235, 238, 244, 244, 278, 282, 284, 305, 310, 325, 328, 362, 366, 385, 400, 401, 405, 405, 421, 422, 430, 459, 476, 480, 489, 540, 543, 551, 554, 577, 617, 619, 696, 727, 784], "ζ = 1/2*": [46, 69, 78, 80, 83, 87, 89, 92, 100, 102, 108, 109, 123, 127, 156, 163, 167, 176, 177, 187, 198, 207, 222, 224, 233, 243, 249, 253, 264, 272, 274, 288, 299, 310, 316, 342, 352, 356, 385, 395, 401, 405, 422, 425, 437, 447, 458, 471, 482, 485, 526, 542, 560, 579, 595, 606, 615, 714, 718, 765], "ζ = 1": [73, 78, 79, 85, 85, 88, 90, 95, 97, 109, 109, 119, 129, 140, 142, 149, 154, 167, 174, 198, 203, 213, 218, 221, 225, 239, 241, 250, 276, 291, 293, 299, 301, 323, 325, 330, 335, 346, 394, 400, 403, 409, 415, 418, 447, 448, 461, 462, 484, 513, 524, 545, 574, 582, 606, 607, 608, 674, 720, 768]}, "(0, 0, ζ)": {"ζ = 0": [0, 0, 0, 70, 76, 83, 87, 88, 93, 94, 103, 120, 123, 123, 135, 137, 140, 143, 148, 154, 174, 194, 206, 212, 230, 233, 236, 238, 244, 253, 282, 302, 310, 310, 313, 362, 366, 384, 397, 400, 402, 405, 416, 420, 421, 430, 459, 480, 489, 524, 531, 541, 554, 556, 577, 607, 617, 639, 742, 784], "ζ = 1/4*": [18, 25, 54, 62, 64, 84, 91, 91, 99, 99, 103, 119, 126, 132, 136, 139, 144, 145, 147, 152, 176, 181, 205, 209, 214, 222, 234, 243, 247, 254, 270, 301, 313, 318, 335, 361, 363, 372, 395, 397, 407, 414, 416, 421, 424, 429, 459, 480, 492, 528, 531, 541, 554, 558, 580, 605, 617, 644, 750, 785], "ζ = 1/2": [30, 46, 48, 53, 75, 88, 89, 95, 99, 101, 108, 118, 134, 136, 142, 142, 145, 148, 157, 165, 165, 167, 170, 209, 218, 225, 230, 239, 243, 255, 262, 309, 316, 325, 349, 355, 362, 365, 393, 396, 409, 416, 419, 423, 428, 428, 459, 479, 494, 527, 538, 539, 556, 560, 583, 603, 617, 650, 760, 784]}}, "density_of_states": {"bin_width_cm-1": 40, "percent_of_modes": [0, 5, 14, 8, 8, 7, 8, 6, 6, 5, 8, 5, 3, 4, 4, 3, 1, 2, 1, 2]}, "mean_frequency_cm-1": 310, "mean_frequency_by_element_cm-1": {"Ba": 101, "Co": 273, "Ti": 317, "O": 385}, "debye_temperature_of_the_mean_frequency_K": 596, "widest_gap_cm-1": 0, "zero_point_energy_meV_per_atom": 57.7, "vibrational_free_energy_meV_per_atom": {"50 K": 57, "100 K": 55, "200 K": 44, "298 K": 24, "600 K": -74, "1000 K": -261}, "vibrational_entropy_J_per_K_mol_atoms": {"50 K": 1.9, "100 K": 6.5, "200 K": 15.6, "298 K": 23.0, "600 K": 38.4, "1000 K": 50.7}, "isochoric_heat_capacity_J_per_K_mol_atoms": {"50 K": 4.1, "100 K": 9.5, "200 K": 16.6, "298 K": 20.1, "600 K": 23.5, "1000 K": 24.4}, "isochoric_specific_heat_at_298_K_J_per_g_K": 0.422, "mean_on_site_force_constant_N_per_m": {"Ba": 97, "Co": 344, "Ti": 358, "O": 167}, "rms_displacement_along_one_axis_at_298_K_Å": null, "rms_displacement_along_one_axis_at_0_K_Å": null, "rms_displacement_by_axis_at_298_K_Å": null}, "structure": {"cell": {"a": 9.868, "b": 5.779, "c": 9.997, "beta": 110.73}, "sites": [["Ba", "4i", 0.1274, 0, 0.388], ["Ba", "4i", 0.2883, 0, 0.8565], ["Co", "2a", 0, 0, 0], ["Co", "2d", 0, 0.5, 0.5], ["Ti", "4i", 0.4051, 0, 0.2187], ["O", "4i", 0.1973, 0, 0.1265], ["O", "4i", 0.3956, 0, 0.6243], ["O", "8j", 0.0517, 0.2566, 0.8782], ["O", "8j", 0.1168, 0.2795, 0.6207]], "relaxed_in": "r²SCAN+U (U = 2.3 eV on Co and 1.4 eV on Ti)", "starting_structure": "a calculated one from the Alexandria database"}, "ground_state": {"method": "r²SCAN+U", "program": "dft", "energy_above_hull_meV_per_atom": 38, "magnetic_order": "antiferromagnetic", "kind_of_order_is_decided_in_this_method": false}, "notes_on_the_results": {"notes": ["No mode is imaginary at the wavevectors that were calculated. Between them the interpolation dips to 11i cm⁻¹ in a few modes, which is probably its own error.", "The optical frequencies at Γ are without the shift of the longitudinal modes, which takes none above the highest.", "The zone's boundary is listed only where a wave doubles the cell. The softest mode there has 51% of its kinetic energy on Ba, 20% on Ti, 16% on O and 13% on Co, and moves the atoms mostly along b.", "The spectrum has no gap wider than 6 cm⁻¹.", "The displacements are unsettled and may be far off, and the sums at 50 to 200 K are less sure than the rest, since they rest on the longest waves, which the interpolation makes too soft.", "The forces are those of its calculated antiferromagnetic order at 0 K.", "Its d or f orbitals are ordered, and how its modes split depends on which of their states the search found.", "The dispersion's lines are in the reciprocal axes of the conventional cell, and run from Γ up to the wave that doubles the primitive cell. A point with * is interpolated, which is least sure for the lowest branches, and can make a real mode imaginary. At ζ = 0 the longitudinal modes have their shift for that direction. The moments make some equivalent directions unlike. Each line is only one of those, and its indices don't say which. Here the interpolation may well make the lowest modes too soft.", "The remaining notes are on the crystal's structure and ground state.", "The crystal's relaxation began in space group R-3m with 20 atoms in the primitive cell, and didn't keep that symmetry."]}, "run_times": {"this_property": ["r²SCAN+U single point, 290 runs (spin-polarised): from 2.4 min (40 atoms, 128 k-points) to 16 min (80 atoms, 64 k-points) on 16 vCPUs (AMD EPYC), summing to 37 h.", "PBEsol+U single point, 7 runs (40 atoms, spin-polarised): from 16 s (16 k-points) to 51 s (96 k-points) on 16 vCPUs (AMD EPYC), summing to 2.7 min.", "PBEsol+U search for the lowest filling of the orbitals (40 atoms, 8 k-points, spin-polarised, light settings): 2.4 min on 16 vCPUs (AMD EPYC).", "PBEsol+U relaxation, 2 runs (40 atoms, spin-polarised): 49 s (80 k-points, 2 steps) and 88 s (36 k-points, 12 steps) on 16 vCPUs (AMD EPYC).", "PBEsol+U single point with band energies, 3 runs (40 atoms, 80 k-points, spin-polarised): from 39 s (bands at 15 k-points) to 1.8 min (bands at 169 k-points) on 16 vCPUs (AMD EPYC), summing to 3.3 min.", "PBEsol+U DFPT permittivity and Born charges with their ground state (40 atoms, 80 k-points, further k-points of its own for the field's response, spin-polarised): 12 min on 16 vCPUs (AMD EPYC).", "phonopy, phonon spectrum and thermal properties from given force constants (20 atoms): 11 s on 4 vCPUs (AMD EPYC).", "phonopy, phonon density of states from given force constants (20 atoms): 5 s on 4 vCPUs (AMD EPYC).", "phonopy, phonon dispersion from given force constants (20 atoms): 2 s on 4 vCPUs (AMD EPYC).", "Together these used 599 vCPU-hours."]}}